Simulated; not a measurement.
{"formula": "MgSbF5", "space_group": "P2_1/c", "property": "orbital make-up of the electronic states", "method": {"name": "r²SCAN, with Löwdin's projections of the states", "program": "our DFT code", "known_error": "In our tests on 61 crystals, our DFT code and VASP agreed within 0.05 eV on a centre and 1 point on a share nine times in ten, but another choice of orbitals often changes a share by 10 to 60% of itself, and typically moves a centre by 0.1 eV, or by 0.3 for an early metal's d and 0.7 for a metal's p."}, "notes": ["Our DFT code projects the states on free atoms' orbitals, made orthogonal by Löwdin's method, and our own script averages over energy, so counts and shares are approximate.", "A shell's centre is the mean energy of the middle 80% of its filled states, over all its element's atoms, and its marks are the means around their 10% and 90% points. Its count includes its share of the bonds, so a formally empty shell has one too.", "What a shell has below the lowest energy that is counted, as in the 2s bands of N, O and F, is left out, so its count can be short.", "Energies are from the valence-band top, and states are counted down to −12 eV, or −17 for Sb 5s. A shell may have gaps between its marks, so its centre is a mean and needn't be a level. Weight in a distant band can pull a mark far out, and the centre too.", "The shares of the highest filled and the lowest empty state are means over any states that are degenerate with them. Those within 0.3 eV can differ, since a flatter band nearby can outweigh that state.", "The rest of the states lies in shells that aren't named, such as most elements' outer s, or in no orbital, as between the atoms. Most metals' empty p shells aren't projected on, so their neighbours' counts and shares take in part of that weight.", "These states are calculated without spin–orbit coupling, which would split Sb 5p.", "The remaining notes are on the crystal's structure and ground state.", "The gap of a halide in r²SCAN is typically 25 to 35% too narrow, by our tests."], "caution": "The crystal's structure or ground state is in some doubt; see the notes after the results.", "values": {"filled_shells": {"Sb 5s": {"electrons_per_atom": 1.7, "centre_eV": -5.05, "lower_mark_eV": -8.7, "upper_mark_eV": -0.2}, "Sb 5p": {"electrons_per_atom": 1.1, "centre_eV": -4.38, "lower_mark_eV": -5.8, "upper_mark_eV": -0.5}, "F 2p": {"electrons_per_atom": 5.7, "centre_eV": -3.65, "lower_mark_eV": -5.7, "upper_mark_eV": -2.3}}, "shares_within_0.3_eV_of_the_valence_band_top_percent": {"F 2p": 53, "Sb 5s": 36, "Sb 5p": 10, "the rest": 2}, "shares_within_0.3_eV_of_the_conduction_band_bottom_percent": {"Sb 5p": 68, "F 2p": 12, "Sb 5s": 1, "the rest": 19}, "shares_of_the_highest_filled_state_percent": {"F 2p": 54, "Sb 5s": 36, "Sb 5p": 9, "the rest": 1}, "shares_of_the_lowest_empty_state_percent": {"Sb 5p": 67, "F 2p": 11, "Sb 5s": 1, "the rest": 21}}, "structure": {"cell": {"a": 5.575, "b": 9.967, "c": 8.055, "beta": 121}, "sites": [["Mg", "4e", 0.0299, 0.0255, 0.3115], ["Sb", "4e", 0.4465, 0.723, 0.6707], ["F", "4e", 0.1354, 0.6031, 0.0347], ["F", "4e", 0.1929, 0.6748, 0.391], ["F", "4e", 0.2099, 0.5657, 0.6888], ["F", "4e", 0.3116, 0.0803, 0.8456], ["F", "4e", 0.3418, 0.1532, 0.4399]], "relaxed_in": "r²SCAN", "starting_structure": "a calculated one from the Materials Project"}, "ground_state": {"method": "r²SCAN", "program": "our DFT code", "energy_above_hull_meV_per_atom": 39, "magnetic_order": "none"}, "notes_on_the_results": {"notes": ["The remaining notes are on the crystal's structure and ground state.", "Learned potentials relaxed some other structures of this formula and put them higher, and DFT didn't calculate them, so one may still be lower."]}, "run_times": {"this_property": ["Our DFT code, r²SCAN single point with density of states (28 atoms, 60 k-points, 480-point k-mesh for the density of states): 51 s on 16 vCPUs (AMD EPYC)."]}}